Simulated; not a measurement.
{"formula": "Ga2Ge2O7", "space_group": "P2_1/c", "property": "phonon spectrum", "method": {"name": "harmonic phonons by finite displacements in r²SCAN", "program": "Our DFT code for the forces and phonopy 4.13 for the interpolation, with our own scripts for the force constants and sums", "known_error": "In our tests of r²SCAN, 11 of 136 crystals with a measured structure had an imaginary mode, and in 7 crystals whose lowest mode was at 20i to 73i cm⁻¹, VASP's lay within 9 cm⁻¹ of it."}, "notes": ["The force constants are from frozen waves at 12 distinct wavevectors, on a superlattice that is at least 11 Å across.", "The LO–TO splitting is from Born charges and ε∞ found by perturbation theory in our DFT code with r²SCAN.", "The optical frequencies at Γ are without the shift of the longitudinal modes.", "The zone's boundary is listed only where a wave doubles the cell.", "The dispersion's lines are in the reciprocal axes of the conventional cell, and run from Γ up to the wave that doubles the primitive cell. A point with * is interpolated, which is least sure for the lowest branches, and can make a real mode imaginary. At ζ = 0 the longitudinal modes have their shift for that direction.", "A negative frequency is an imaginary one.", "Wavevectors q are in the reciprocal axes of the conventional cell.", "The remaining notes are on the crystal's structure and ground state.", "The gap in r²SCAN is typically 20 to 30% too narrow, by our tests."], "caution": "Some of these results are doubtful; see the notes after them.", "structure": {"cell": {"a": 4.984, "b": 9.688, "c": 5.583, "beta": 103.08}, "sites": [["Ga", "4e", 0.3407, 0.1859, 0.6564], ["Ge", "4e", 0.1577, 0.6033, 0.323], ["O", "2a", 0, 0, 0], ["O", "4e", 0.1005, 0.2186, 0.3253], ["O", "4e", 0.3073, 0.5012, 0.1384], ["O", "4e", 0.42, 0.7096, 0.5006]], "relaxed_in": "r²SCAN", "starting_structure": "a calculated one from the Alexandria database"}, "values": {"has_imaginary_modes": true, "most_imaginary_frequency_cm-1": -32, "most_imaginary_at": "q = (1/2, 0, 0)", "highest_frequency_cm-1": 1079, "optical_frequencies_at_gamma_cm-1": [62, 67, 81, 94, 97, 111, 132, 135, 139, 150, 161, 165, 169, 181, 188, 193, 204, 205, 210, 244, 258, 265, 267, 284, 295, 297, 308, 313, 325, 329, 330, 350, 350, 351, 381, 381, 411, 434, 437, 469, 469, 494, 510, 520, 538, 554, 566, 572, 598, 677, 679, 716, 773, 805, 812, 829, 830, 860, 872, 874, 903, 1030, 1051], "highest_longitudinal_frequency_at_gamma_cm-1": 1079, "frequencies_at_zone_boundary_cm-1": {"q = (1/2, 0, 0)": [-32, 14, 91, 94, 99, 113, 114, 115, 130, 135, 137, 141, 143, 146, 168, 175, 186, 201, 209, 211, 222, 245, 254, 255, 261, 261, 276, 278, 285, 290, 301, 302, 334, 336, 340, 352, 370, 392, 416, 427, 436, 438, 474, 477, 502, 518, 527, 532, 540, 540, 576, 605, 673, 675, 719, 755, 823, 828, 833, 838, 869, 872, 886, 905, 1035, 1046], "q = (1/2, 1/2, 0)": [37, 37, 91, 91, 110, 110, 117, 117, 121, 121, 141, 141, 156, 156, 169, 169, 192, 192, 201, 201, 237, 237, 251, 251, 260, 260, 276, 276, 288, 288, 306, 306, 320, 320, 357, 357, 389, 389, 418, 418, 434, 434, 475, 475, 512, 512, 527, 527, 542, 542, 591, 591, 674, 674, 736, 736, 820, 820, 838, 838, 874, 874, 895, 895, 1041, 1041], "q = (0, 1/2, 0)": [52, 52, 55, 55, 82, 82, 102, 102, 116, 116, 124, 124, 149, 149, 180, 180, 182, 182, 191, 191, 208, 208, 258, 258, 275, 275, 276, 276, 310, 310, 323, 323, 332, 332, 352, 352, 365, 365, 402, 402, 434, 434, 468, 468, 512, 512, 525, 525, 566, 566, 598, 598, 678, 678, 770, 770, 807, 807, 831, 831, 873, 873, 902, 902, 1052, 1052], "q = (1/2, 1/2, 1/2)": [54, 54, 89, 89, 97, 97, 111, 111, 124, 124, 126, 126, 152, 152, 171, 171, 189, 189, 206, 206, 207, 207, 248, 248, 262, 262, 286, 286, 303, 303, 310, 310, 330, 330, 350, 350, 387, 387, 392, 392, 477, 477, 492, 492, 513, 513, 522, 522, 558, 558, 572, 572, 701, 701, 702, 702, 818, 818, 844, 844, 861, 861, 893, 893, 1042, 1042], "q = (0, 1/2, 1/2)": [57, 57, 101, 101, 106, 106, 114, 114, 118, 118, 147, 147, 159, 159, 167, 167, 193, 193, 212, 212, 229, 229, 252, 252, 265, 265, 278, 278, 296, 296, 307, 307, 319, 319, 341, 341, 360, 360, 396, 396, 467, 467, 495, 495, 518, 518, 521, 521, 581, 581, 581, 581, 709, 709, 715, 715, 825, 825, 830, 830, 877, 877, 884, 884, 1045, 1045], "q = (1/2, 0, 1/2)": [61, 61, 89, 89, 101, 101, 108, 108, 127, 127, 141, 141, 160, 160, 163, 163, 176, 176, 187, 187, 211, 211, 249, 249, 267, 267, 294, 294, 302, 302, 309, 309, 326, 326, 361, 361, 373, 373, 396, 396, 472, 472, 501, 501, 505, 505, 525, 525, 554, 554, 577, 577, 700, 700, 703, 703, 817, 817, 844, 844, 861, 861, 893, 893, 1043, 1043], "q = (0, 0, 1/2)": [61, 61, 93, 93, 110, 110, 126, 126, 129, 129, 140, 140, 152, 152, 162, 162, 195, 195, 209, 209, 237, 237, 249, 249, 271, 271, 277, 277, 295, 295, 297, 297, 321, 321, 344, 344, 359, 359, 398, 398, 465, 465, 497, 497, 517, 517, 522, 522, 573, 573, 591, 591, 706, 706, 724, 724, 818, 818, 833, 833, 869, 869, 891, 891, 1045, 1045]}, "dispersion_cm-1": {"(ζ, 0, 0)": {"ζ = 0": [0, 0, 0, 62, 67, 81, 94, 97, 118, 132, 135, 139, 150, 161, 165, 169, 188, 193, 201, 204, 210, 212, 244, 258, 267, 284, 295, 297, 302, 308, 313, 325, 330, 350, 350, 351, 362, 381, 389, 411, 434, 439, 469, 469, 494, 510, 522, 538, 554, 566, 572, 598, 679, 716, 773, 779, 805, 812, 830, 832, 860, 873, 874, 921, 1030, 1061], "ζ = 1/4": [32, 48, 59, 64, 102, 106, 109, 111, 121, 127, 130, 133, 145, 164, 165, 167, 175, 191, 199, 215, 220, 240, 241, 257, 265, 272, 285, 292, 298, 298, 306, 311, 323, 341, 346, 356, 367, 385, 403, 423, 434, 438, 472, 473, 496, 517, 521, 537, 541, 555, 577, 602, 694, 699, 717, 768, 816, 828, 829, 836, 865, 872, 879, 914, 1033, 1053], "ζ = 1/2": [-32, 14, 91, 94, 99, 113, 114, 115, 130, 135, 137, 141, 143, 146, 168, 175, 186, 201, 209, 211, 222, 245, 254, 255, 261, 261, 276, 278, 285, 290, 301, 302, 334, 336, 340, 352, 370, 392, 416, 427, 436, 438, 474, 477, 502, 518, 527, 532, 540, 540, 576, 605, 673, 675, 719, 755, 823, 828, 833, 838, 869, 872, 886, 905, 1035, 1046]}, "(0, ζ, 0)": {"ζ = 0": [0, 0, 0, 62, 81, 83, 95, 97, 111, 135, 135, 139, 150, 165, 167, 169, 181, 188, 193, 205, 205, 210, 244, 258, 265, 267, 294, 297, 301, 308, 313, 329, 330, 335, 350, 350, 360, 381, 381, 411, 434, 437, 469, 469, 508, 510, 520, 538, 559, 566, 598, 599, 677, 679, 766, 773, 805, 812, 829, 830, 873, 874, 902, 903, 1051, 1053], "ζ = 1/4*": [27, 29, 51, 70, 74, 78, 87, 108, 109, 124, 131, 147, 148, 151, 173, 174, 181, 187, 187, 204, 205, 211, 246, 264, 266, 268, 286, 288, 307, 312, 314, 328, 331, 334, 351, 352, 361, 372, 391, 409, 434, 436, 468, 468, 510, 512, 520, 534, 562, 567, 598, 599, 677, 678, 767, 772, 805, 810, 830, 831, 873, 874, 902, 902, 1052, 1053], "ζ = 1/2": [52, 52, 55, 55, 82, 82, 102, 102, 116, 116, 124, 124, 149, 149, 180, 180, 182, 182, 191, 191, 208, 208, 258, 258, 275, 275, 276, 276, 310, 310, 323, 323, 332, 332, 352, 352, 365, 365, 402, 402, 434, 434, 468, 468, 512, 512, 525, 525, 566, 566, 598, 598, 678, 678, 770, 770, 807, 807, 831, 831, 873, 873, 902, 902, 1052, 1052]}, "(0, 0, ζ)": {"ζ = 0": [0, 0, 0, 66, 67, 81, 94, 97, 111, 132, 135, 139, 150, 161, 166, 169, 188, 193, 199, 204, 210, 224, 249, 258, 265, 267, 284, 295, 297, 308, 313, 325, 330, 335, 350, 350, 351, 381, 381, 411, 434, 439, 469, 494, 510, 513, 538, 554, 566, 572, 587, 598, 679, 716, 727, 773, 805, 812, 830, 834, 860, 873, 874, 918, 1030, 1064], "ζ = 1/4*": [42, 49, 69, 70, 85, 101, 101, 120, 127, 127, 130, 143, 155, 158, 167, 177, 180, 187, 205, 208, 223, 232, 241, 250, 260, 277, 284, 285, 297, 307, 307, 313, 323, 335, 340, 347, 352, 376, 385, 412, 438, 452, 487, 490, 513, 518, 538, 549, 550, 580, 588, 595, 686, 717, 726, 742, 812, 824, 826, 835, 863, 873, 877, 909, 1035, 1057], "ζ = 1/2": [61, 61, 93, 93, 110, 110, 126, 126, 129, 129, 140, 140, 152, 152, 162, 162, 195, 195, 209, 209, 237, 237, 249, 249, 271, 271, 277, 277, 295, 295, 297, 297, 321, 321, 344, 344, 359, 359, 398, 398, 465, 465, 497, 497, 517, 517, 522, 522, 573, 573, 591, 591, 706, 706, 724, 724, 818, 818, 833, 833, 869, 869, 891, 891, 1045, 1045]}}, "density_of_states": {"bin_width_cm-1": 100, "percent_of_modes": [8, 20, 16, 14, 8, 12, 3, 3, 11, 1, 3], "percent_imaginary": 0.1}, "mean_frequency_cm-1": null, "zero_point_energy_meV_per_atom": null, "vibrational_entropy_J_per_K_mol_atoms": null, "isochoric_heat_capacity_J_per_K_mol_atoms": null}, "ground_state": {"method": "r²SCAN", "program": "our DFT code", "energy_above_hull_meV_per_atom": 56, "magnetic_order": "none"}, "notes_on_the_results": {"notes": ["There are imaginary modes at 1 of the 12 wavevectors that were calculated. The lowest calculated mode is 32i cm⁻¹ at q = (1/2, 0, 0). It has 83% of its kinetic energy on O and 15% on Ga. O moves furthest. So the crystal would distort at 0 K, unless zero-point motion prevents it. Heat can make such a structure stable, which harmonic phonons can't show.", "The sums over the modes don't count as values, since they need every mode to be real. With every imaginary mode taken as a real one of the same size, the sums over the zone give a mean frequency of 406 cm⁻¹, a zero-point energy of 75.5 meV per atom, and at 298 K an entropy of 19.0 and a heat capacity of 17.9 J/(K·mol of atoms). The lowest gap in the spectrum runs from 612 to 673 cm⁻¹.", "The remaining notes are on the crystal's structure and ground state.", "Another structure of this formula, one built by analogy in space group C2/c, lies 20 meV per atom below the crystal."]}, "run_times": {"this_property": ["Our DFT code, r²SCAN single point (22 atoms, 64 k-points): 22 s on 4 vCPUs (AMD EPYC).", "Our DFT code, r²SCAN single point, 158 runs: from 8 s (22 atoms, 64 k-points) to 31 s (44 atoms, 32 k-points) on 16 vCPUs (AMD EPYC), summing to 54 min.", "Our DFT code, r²SCAN single point, 68 runs (88 atoms, 16 k-points): 21 to 53 s each on 16 vCPUs, summing to 41 min.", "Our DFT code, r²SCAN DFPT permittivity and Born charges with their ground state (22 atoms, 40 k-points, further k-points of its own for the field's response): 25 s on 16 vCPUs (AMD EPYC).", "phonopy, phonon spectrum and thermal properties from given force constants (22 atoms): 21 s on 4 vCPUs (Intel Xeon).", "phonopy, phonon density of states from given force constants (22 atoms): 6 s on 4 vCPUs (Intel Xeon).", "phonopy, phonon dispersion from given force constants (22 atoms): 2 s on 4 vCPUs (Intel Xeon).", "Together these used 26 vCPU-hours."]}}